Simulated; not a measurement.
{"material": "amorphous SiO₂/largely crystalline HfO₂ with an oxide layer of 75% Sn and 25% Ti", "family": "dipole layers between amorphous silica and largely crystalline hafnia", "design": {"dopant": "Ti", "codopant": "Sn", "share": 75}, "added_cations_1e14_per_cm2": {"Sn": 5.44, "Ti": 1.81}, "method": "Learned potentials made this structure. NEP89 quenched the two films, and PET-MAD relaxed them, and then, with every mass set to 25 u, melted the middle of the stack at 5000 K, held it at 3200 K for 4.5 ps, cooled it to 1400 K in 9 ps and then to 100 K, and relaxed it. r²SCAN at 500 eV (PAW, Γ point, dipole correction) then relaxed it for up to 12 steps, towards 0.12 eV/Å. Atoms tagged 0 stayed where the potentials put them, and those tagged 2 moved as one body. The undoped stacks' and crystalline oxides' values were calculated beforehand in the DFT code, with the same PAW files. A threshold shift is the vacuum step of a blank, which is the same stack with a layer of HfO₂, less this stack's.", "check_against_measurements": "This method missed its check: for six elements, differences between mean shifts were 0.32 V off, where 0.25 was allowed and predicting no change gives 0.44. That supports a large change's direction, and not its size. The other quantities are unchecked. No measured shift was compared for Sn. Measured with Ti alone, in other stacks: about +0.25 V for 1 nm of its oxide (Maeng et al., Applied Physics Letters 96, 082905, 2010).", "limits": "There is no silicon channel, gate metal or fixed charge, and the layer was put at the interface by hand. The potentials have no explicit long-range electrostatics. PET-MAD's energies favour large dipoles more than r²SCAN's do, so it probably exaggerates differences between layers. The slab's free faces can set its gap. The melt's height is fixed by an assumed volume for each oxide, which the added thickness mostly repeats.", "note": "This is one small glass. Its step scatters from glass to glass by 0.6 to 1.2 V, depending on the layer, so only the mean of many is a prediction. A state's shares are as the DFT code divides it among the atoms, and another division would give other shares.", "zero_of_the_shifts": "The blank only adds HfO₂ to HfO₂, which should shift nothing, yet its vacuum step lies 0.26 ± 0.05 V from that of the stack with no layer, for an unknown cause. So the zero of these shifts is unsure by about that much, and those from the blank were mostly more negative than the measured ones. This layer's mean shift is negative from the blank and positive from the stack with no layer, so the calculation doesn't show which way it moves a threshold.", "threshold_shift_of_all_cells_V": {"mean": -0.177, "standard_error": 0.064, "cells": 120, "mean_from_the_stack_with_no_layer": 0.059}, "r2SCAN": {"vacuum_step_hafnia_less_silica_eV": -1.572, "slab_gap_eV": 2.9, "highest_filled_state_shares": {"Si": 0.0, "O": 0.95, "Hf": 0.05, "Sn": 0.0, "Ti": 0.0}, "lowest_empty_state_shares": {"Si": 0.04, "O": 0.54, "Hf": 0.03, "Sn": 0.33, "Ti": 0.06}, "threshold_shift_V": -0.733, "largest_force_left_eV_per_angstrom": 0.114, "dopants": {"Sn": {"effective_coordination_number": 4.8, "oxygen_bond_angstrom": 2.016, "share_of_its_oxygens_on_Si": 0.59, "share_of_its_oxygens_on_Hf": 0.23}, "Ti": {"effective_coordination_number": 4.78, "oxygen_bond_angstrom": 1.888, "share_of_its_oxygens_on_Si": 0.18, "share_of_its_oxygens_on_Hf": 0.82}}, "Si_O_Si_bridges": 38, "oxygens_on_one_Si": 20, "O_O_bonds": 0}, "structure_from_the_learned_potentials": {"cell_angstrom": [10.5, 10.5, 29.0], "elements": "Si O Si Si Si O O Si O O Si O O O O O Si O Si O O O O Si O Si Si O O O O Si O O O Si Si Si O O O Si Si Si Si O Si O O O O O O Si O O Si O O O O O O O O O Si O O Si O O Hf Hf O O O O Hf O Hf O O O O O O O Hf O O O O Hf Hf O O O Hf Hf O O Hf Hf O O O Hf O O O O O O O Hf Hf O Hf O O O O O O O O Hf O Hf O Hf Hf O O Hf O Hf O Hf O Hf Hf O Sn O Sn Ti O O Sn O O O O O O O O O O Sn O Ti Sn O O Sn", "tags": "000101000001100001110101011000110100001110110110101011000011010011101011212221211122111211212222122122212211221122212211112211121211211221221111111111111111111111111111", "positions_angstrom": [[4.517, 4.554, 6.074], [3.075, 4.313, 6.767], [4.161, 9.939, 6.091], [0.219, 7.554, 11.66], [8.043, 7.101, 6.157], [3.855, 0.599, 10.205], [4.951, 3.144, 5.417], [3.866, 0.668, 8.572], [1.1, 3.578, 8.434], [8.564, 9.489, 8.522], [5.426, 1.963, 6.434], [7.321, 9.432, 10.749], [6.105, 1.841, 11.518], [9.339, 2.092, 8.162], [1.422, 2.11, 6.327], [8.844, 5.83, 5.56], [1.598, 0.598, 6.907], [6.263, 6.395, 14.903], [2.89, 0.278, 11.505], [9.81, 8.416, 10.636], [9.036, 8.365, 6.218], [5.416, 7.563, 17.753], [6.899, 2.22, 7.0], [1.499, 8.14, 14.239], [2.257, 0.732, 8.386], [6.394, 3.23, 12.342], [8.795, 9.538, 10.089], [7.51, 6.721, 7.654], [4.508, 1.939, 7.788], [8.569, 0.456, 6.265], [4.318, 6.8, 11.477], [10.273, 0.735, 11.867], [5.689, 4.797, 7.181], [5.776, 3.134, 13.834], [2.621, 10.382, 5.872], [6.006, 6.187, 7.953], [9.541, 4.578, 6.276], [8.461, 1.982, 6.781], [0.992, 4.331, 13.552], [5.643, 4.434, 11.538], [9.375, 0.544, 10.51], [9.264, 9.726, 7.055], [5.697, 6.009, 11.181], [3.07, 7.698, 11.918], [1.624, 3.633, 6.881], [1.238, 0.136, 11.436], [8.48, 4.36, 15.424], [5.227, 0.574, 5.619], [4.288, 9.317, 16.649], [0.638, 4.596, 6.016], [5.928, 6.14, 9.58], [5.017, 7.252, 7.232], [7.043, 8.938, 16.388], [7.38, 6.531, 13.754], [9.304, 4.631, 7.909], [4.519, 5.859, 5.083], [5.155, 7.275, 5.606], [0.322, 10.137, 7.1], [10.006, 6.147, 11.95], [0.444, 8.479, 13.033], [6.736, 7.377, 5.222], [3.406, 9.288, 11.933], [4.384, 8.617, 5.184], [4.37, 9.854, 7.73], [7.043, 3.904, 16.058], [9.85, 3.662, 10.35], [5.786, 9.164, 17.347], [8.979, 3.137, 5.759], [6.846, 6.608, 12.224], [10.008, 3.449, 8.794], [3.447, 6.282, 18.381], [1.732, 7.393, 11.034], [3.694, 2.856, 22.397], [1.952, 1.403, 19.672], [8.938, 1.445, 21.912], [3.697, 1.484, 23.871], [1.947, 3.974, 22.095], [5.983, 10.17, 18.573], [0.196, 2.86, 22.392], [9.631, 2.754, 18.046], [3.714, 4.104, 18.637], [9.09, 0.165, 12.922], [5.443, 1.446, 21.911], [3.692, 6.744, 23.842], [1.77, 8.213, 18.045], [8.359, 7.775, 14.233], [5.072, 2.549, 17.921], [1.95, 9.231, 22.083], [5.426, 6.765, 19.782], [9.914, 5.228, 19.426], [7.195, 4.304, 23.916], [9.781, 9.436, 15.803], [3.692, 4.302, 23.917], [0.198, 8.114, 22.363], [5.443, 5.452, 23.481], [8.943, 3.971, 22.1], [0.642, 6.932, 15.07], [3.701, 9.54, 23.901], [8.948, 0.19, 23.489], [0.015, 9.429, 18.56], [5.443, 3.972, 22.105], [0.197, 4.304, 23.91], [7.198, 8.111, 22.367], [9.9, 1.512, 16.467], [0.194, 6.744, 23.835], [5.44, 6.699, 21.889], [3.703, 2.531, 20.239], [8.764, 6.765, 19.66], [5.452, 9.229, 22.086], [1.947, 6.704, 21.885], [4.707, 4.716, 16.825], [3.696, 7.838, 20.296], [7.192, 1.486, 23.872], [0.199, 9.542, 23.901], [0.197, 1.485, 23.862], [9.104, 1.578, 19.709], [3.699, 8.111, 22.365], [7.192, 6.744, 23.844], [5.037, 3.028, 15.663], [3.361, 0.414, 18.664], [0.264, 2.732, 20.255], [2.669, 7.298, 13.454], [8.939, 6.7, 21.886], [7.202, 9.541, 23.906], [5.04, 4.881, 19.827], [6.45, 10.032, 13.697], [0.158, 7.896, 20.17], [1.946, 5.452, 23.474], [9.318, 7.807, 17.989], [7.192, 2.858, 22.398], [8.186, 1.181, 15.613], [5.34, 1.368, 19.451], [8.945, 5.452, 23.476], [3.138, 6.582, 15.787], [7.124, 7.85, 20.308], [5.45, 0.19, 23.49], [1.951, 1.448, 21.91], [1.98, 6.863, 19.766], [8.947, 9.229, 22.084], [1.95, 0.19, 23.487], [7.173, 5.92, 18.678], [2.728, 0.243, 16.53], [6.395, 5.774, 16.816], [3.106, 3.694, 14.889], [1.798, 5.188, 15.275], [0.283, 0.159, 20.099], [9.78, 4.191, 12.245], [0.518, 4.064, 18.592], [2.07, 9.218, 15.269], [1.971, 4.881, 19.63], [1.87, 2.447, 13.765], [0.979, 0.44, 17.606], [8.38, 5.175, 13.959], [7.183, 2.131, 20.066], [8.984, 0.237, 18.231], [9.685, 3.352, 15.407], [8.597, 5.725, 16.395], [4.036, 1.357, 15.652], [1.212, 1.422, 15.318], [0.932, 4.946, 17.014], [0.18, 2.206, 12.487], [8.001, 9.887, 14.884], [2.05, 2.815, 18.208], [3.342, 7.644, 17.133], [7.153, 0.326, 12.086], [8.023, 3.273, 12.341], [3.118, 1.455, 12.608], [9.443, 7.49, 16.015]]}, "structure_after_r2SCAN": {"cell_angstrom": [10.5, 10.5, 29.0], "elements": "Si O Si Si Si O O Si O O Si O O O O O Si O Si O O O O Si O Si Si O O O O Si O O O Si Si Si O O O Si Si Si Si O Si O O O O O O Si O O Si O O O O O O O O O Si O O Si O O Hf Hf O O O O Hf O Hf O O O O O O O Hf O O O O Hf Hf O O O Hf Hf O O Hf Hf O O O Hf O O O O O O O Hf Hf O Hf O O O O O O O O Hf O Hf O Hf Hf O O Hf O Hf O Hf O Hf Hf O Sn O Sn Ti O O Sn O O O O O O O O O O Sn O Ti Sn O O Sn", "tags": "000101000001100001110101011000110100001110110110101011000011010011101011212221211122111211212222122122212211221122212211112211121211211221221111111111111111111111111111", "positions_angstrom": [[4.517, 4.554, 6.074], [3.075, 4.313, 6.767], [4.161, 9.939, 6.091], [0.332, 7.392, 11.555], [8.043, 7.101, 6.157], [3.91, 0.544, 10.187], [4.951, 3.144, 5.417], [3.866, 0.668, 8.572], [1.1, 3.578, 8.434], [8.564, 9.489, 8.522], [5.426, 1.963, 6.434], [7.499, 9.27, 10.822], [6.224, 1.684, 11.396], [9.339, 2.092, 8.162], [1.422, 2.11, 6.327], [8.844, 5.83, 5.56], [1.598, 0.598, 6.907], [6.371, 6.197, 14.808], [3.016, 0.124, 11.496], [9.957, 8.25, 10.492], [9.036, 8.365, 6.218], [5.497, 7.341, 17.667], [6.899, 2.22, 7.0], [1.556, 7.988, 14.146], [2.257, 0.732, 8.386], [6.505, 3.048, 12.263], [8.918, 9.403, 10.065], [7.51, 6.721, 7.654], [4.508, 1.939, 7.788], [8.569, 0.456, 6.265], [4.405, 6.584, 11.509], [10.42, 0.589, 11.842], [5.689, 4.797, 7.181], [5.821, 2.95, 13.717], [2.621, 10.382, 5.872], [6.006, 6.187, 7.953], [9.541, 4.578, 6.276], [8.461, 1.982, 6.781], [1.096, 4.188, 13.493], [5.852, 4.292, 11.448], [9.523, 0.398, 10.49], [9.264, 9.726, 7.055], [5.807, 5.877, 11.15], [3.177, 7.544, 11.858], [1.624, 3.633, 6.881], [1.372, -0.039, 11.442], [8.573, 4.15, 15.311], [5.227, 0.574, 5.619], [4.366, 9.099, 16.561], [0.638, 4.596, 6.016], [5.962, 6.093, 9.562], [5.017, 7.252, 7.232], [7.106, 8.698, 16.278], [7.486, 6.375, 13.672], [9.304, 4.631, 7.909], [4.519, 5.859, 5.083], [5.155, 7.275, 5.606], [0.322, 10.137, 7.1], [10.127, 5.992, 11.88], [0.512, 8.317, 12.936], [6.736, 7.377, 5.222], [3.559, 9.124, 11.844], [4.384, 8.617, 5.184], [4.37, 9.854, 7.73], [7.135, 3.697, 15.928], [9.823, 3.611, 10.348], [5.862, 8.935, 17.254], [8.979, 3.137, 5.759], [6.969, 6.492, 12.149], [10.008, 3.449, 8.794], [3.521, 6.035, 18.257], [1.855, 7.247, 10.953], [3.789, 2.58, 22.286], [2.04, 1.162, 19.575], [9.033, 1.17, 21.8], [3.792, 1.208, 23.76], [2.042, 3.698, 21.983], [6.079, 9.943, 18.469], [0.291, 2.584, 22.281], [9.732, 2.505, 17.925], [3.807, 3.868, 18.528], [9.257, 0.049, 12.92], [5.538, 1.17, 21.8], [3.787, 6.468, 23.731], [1.86, 7.987, 17.938], [8.459, 7.614, 14.157], [5.173, 2.319, 17.82], [2.045, 8.955, 21.972], [5.531, 6.518, 19.689], [9.967, 4.946, 19.31], [7.29, 4.029, 23.804], [9.859, 9.252, 15.746], [3.786, 4.026, 23.806], [0.293, 7.838, 22.252], [5.538, 5.176, 23.369], [9.038, 3.695, 21.989], [0.734, 6.775, 14.998], [3.796, 9.264, 23.79], [9.043, -0.086, 23.377], [0.106, 9.202, 18.46], [5.538, 3.696, 21.994], [0.292, 4.029, 23.798], [7.293, 7.835, 22.256], [9.988, 1.281, 16.362], [0.289, 6.468, 23.724], [5.535, 6.423, 21.778], [3.786, 2.293, 20.13], [8.868, 6.508, 19.56], [5.547, 8.953, 21.974], [2.042, 6.428, 21.773], [4.809, 4.499, 16.73], [3.79, 7.588, 20.176], [7.287, 1.21, 23.761], [0.294, 9.266, 23.79], [0.292, 1.209, 23.751], [9.185, 1.342, 19.599], [3.794, 7.836, 22.253], [7.287, 6.469, 23.732], [5.134, 2.815, 15.565], [3.46, 0.186, 18.57], [0.369, 2.482, 20.132], [2.733, 7.159, 13.38], [9.034, 6.425, 21.774], [7.296, 9.265, 23.795], [5.129, 4.641, 19.712], [6.565, 9.951, 13.623], [0.247, 7.63, 20.058], [2.041, 5.176, 23.362], [9.415, 7.565, 17.889], [7.287, 2.582, 22.287], [8.224, 0.976, 15.595], [5.428, 1.14, 19.347], [9.04, 5.176, 23.364], [3.257, 6.398, 15.668], [7.228, 7.596, 20.196], [5.545, -0.086, 23.378], [2.046, 1.172, 21.798], [2.07, 6.623, 19.66], [9.042, 8.953, 21.972], [2.045, -0.086, 23.376], [7.266, 5.678, 18.567], [2.824, 0.048, 16.438], [6.49, 5.554, 16.72], [3.203, 3.513, 14.822], [1.907, 5.03, 15.185], [0.381, -0.1, 20.009], [9.849, 4.046, 12.256], [0.612, 3.819, 18.48], [2.129, 9.073, 15.159], [2.047, 4.647, 19.519], [1.971, 2.292, 13.712], [1.066, 0.219, 17.515], [8.496, 5.007, 13.847], [7.277, 1.894, 19.961], [9.064, -0.012, 18.154], [9.755, 3.115, 15.259], [8.698, 5.51, 16.276], [4.136, 1.153, 15.558], [1.306, 1.238, 15.234], [1.021, 4.725, 16.904], [0.333, 2.084, 12.39], [8.078, 9.699, 14.824], [2.148, 2.578, 18.09], [3.436, 7.42, 17.054], [7.344, 0.259, 12.052], [8.14, 2.989, 12.382], [3.245, 1.276, 12.62], [9.526, 7.294, 15.923]]}, "run_times": ["melt and quench of 2 cells with the learned potential PET-MAD, 64 runs (168 atoms): 2,033 to 5,583 s each on 4 vCPUs (AMD EPYC, Intel Xeon).", "r²SCAN relaxation, 127 runs (168 atoms): 109 to 1,089 s each on 16 vCPUs (AMD EPYC, Intel Xeon).", "HSE06 single point, 3 runs (168 atoms): 490 to 1,494 s each on 16 vCPUs (AMD EPYC, Intel Xeon)."]}